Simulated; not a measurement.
{"formula": "YNiAl3", "space_group": "Pnma", "property": "surface energy and work function", "of": {"face": "(1 0 0)", "termination": "Y, with Al at 0.34 Å beneath it as cut"}, "method": {"name": "r²SCAN on a slab", "program": "dft", "known_error": "In our r²SCAN tests, work functions were 0.2 eV too low on average and up to 0.7 (37 faces of 16 crystals), and five elements' mean surface energies within 21% of measurement; compounds' are untested."}, "notes": ["The slab has no spin, so any moment that Ni would take up at the face is left out.", "The surface stress is rough: in our test on one face of a metal, it went from 0.8 to 1.9 N/m with the mesh and the thickness.", "The cut breaks 23.4 Y–Al (3.02 to 3.33 Å), 14.0 Al–Al (2.86 to 2.88 Å), 9.4 Y–Ni (3.08 Å) and 4.7 Ni–Al (2.39 Å) bonds per nm², for the two new faces together.", "The slab is bare and stoichiometric. A learned potential (PET-OMat) chose its cut and starting positions, from which r²SCAN relaxed it. A reconstruction may have been missed, and no other thickness was tried."], "values": {"surface_energy_J_per_m2": 1.69, "work_function_eV": 3.82, "tensile_surface_stress_averaged_over_directions_N_per_m": 1.8, "outer_atoms_move_out_from_slab_middle_A": {"Y": -0.04}}, "structure": {"cell": {"a": 8.12, "b": 4.03, "c": 10.603}, "sites": [["Y", "4c", 0.186, 0.25, 0.0084], ["Ni", "4c", 0.1067, 0.25, 0.3572], ["Al", "4c", 0.0543, 0.25, 0.5833], ["Al", "4c", 0.3563, 0.25, 0.7229], ["Al", "4c", 0.3847, 0.25, 0.2836]], "relaxed_in": "r²SCAN", "starting_structure": "a calculated one from the Materials Project", "slab": {"atoms": 40, "thickness_A": 16.2, "surface_cell": {"a": 4.03, "b": 10.6, "gamma": 90.0}}}, "ground_state": {"method": "r²SCAN", "program": "dft", "energy_above_hull_meV_per_atom": 0, "magnetic_order": "none"}, "notes_on_the_results": {"notes": ["Another cut of this face gives 1.68 J/m²."]}, "run_times": {"this_property": ["The learned potential PET-OMat, first guess at the structure, which DFT may not use (20 atoms): 9 s on 4 vCPUs (AMD EPYC).", "The learned potential PET-OMat, screening and relaxations of candidate slabs, 3 runs (at most 112 atoms): from 31 s (1 face) to 2.0 min (14 faces) on 16 vCPUs (Intel Xeon), summing to 3.2 min.", "r²SCAN relaxation in a fixed cell, 4 runs (cell with vacuum): from 65 s (20 atoms, 45 k-points, 5 steps) to 5.0 min (40 atoms, 36 k-points, 5 steps) on 16 vCPUs (AMD EPYC), summing to 13 min.", "r²SCAN single point, 7 runs: from 23 s (20 atoms, 98 k-points, cell with vacuum) to 2.2 min (40 atoms, 84 k-points, cell with vacuum) on 16 vCPUs, summing to 6.6 min.", "Together these used 6.2 vCPU-hours.", "These runs were for 4 cuts of its faces together."]}}